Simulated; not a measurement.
{"formula": "CaMgGa2Al2", "space_group": "P-3m1", "property": "optical response and colour of a metal", "method": {"name": "r²SCAN", "program": "dft", "known_error": "In our tests on 21 metals, its reflectance near 633 nm missed the measured one by 4 percentage points in the median, but by 19 to 28 in copper, TiN and AuAl₂, and in an earlier test by 38 in VN."}, "notes": ["The spectrum is that of independent particles, without local fields or spin–orbit coupling. The free electrons' damping isn't calculated, but taken as 0.1 eV. The transitions between bands are smeared by 0.1 eV, and their lifetimes, which would smooth peaks and dips, are left out.", "A reflectance is a flat surface's at normal incidence, and the colour is that of its mirror reflection in daylight. They and ε are means over polarisations. The film is free-standing and has that mean ε, and the sunlight is AM1.5G. The sphere is far smaller than the wavelength, and a value for a range is a mean over photon energy. The dip is the lowest clear local minimum from 390 to 750 nm, and its place is only rough.", "The lowest plasmon is taken as the first energy at which ε₁ rises through zero with an ε₂ under 2, or under 5 if that zero is sharp. The strongest peak of energy loss can lie far higher. Over 8 eV ε₁ often grazes zero, so the plasmon can be many eV wide, and another zero could have counted. Its energy hasn't been tested against measurement."], "values": {"unscreened_plasma_energy_of_free_electrons_eV": 6.62, "least_unscreened_plasma_energy_over_polarisations_eV": 5.41, "polarisation_of_plasmon_and_onset": "across c", "lowest_plasmon_eV": 13.35, "interband_onset_eV": null, "reflectance_percent": {"450 nm": 69, "550 nm": 62, "633 nm": 63, "650 nm": 63}, "permittivity_at_633_nm": {"ε1": -6.8, "ε2": 27}, "dip_in_reflectance": {"wavelength_nm": 690, "reflectance_percent": 61}, "interband_ε2": {"0.5 eV": 49, "0.75 eV": 17, "1 eV": 21, "1.25 eV": 23, "1.5 eV": 29, "2 eV": 26, "3 eV": 13, "5 eV": 5.9}, "plasmonic_quality_−ε1/ε2_at_633_nm": 0.25, "colour_CIELAB": {"L*": 84, "a*": 1, "b*": -5, "C*": 5}, "sunlight_absorbed_by_an_opaque_piece_percent": 31, "daylight_through_a_10_nm_film_percent": 16, "width_of_hyperbolic_range_eV": 0.0, "absorption_of_a_small_sphere_in_water_um2_per_um3": {"400 to 700 nm": 11, "700 to 1350 nm": 4.6}, "mean_interband_ε2_from_800_to_2500_nm": 25}, "structure": {"cell": {"a": 4.498, "c": 6.837}, "sites": [["Ca", "1a", 0, 0, 0], ["Mg", "1b", 0, 0, 0.5], ["Ga", "2d", "1/3", "2/3", 0.2767], ["Al", "2d", "1/3", "2/3", 0.7034]], "relaxed_in": "r²SCAN", "starting_structure": "a calculated one from the Alexandria database"}, "ground_state": {"method": "r²SCAN", "program": "dft", "energy_above_hull_meV_per_atom": 74, "magnetic_order": "none"}, "notes_on_the_results": {"notes": ["The free electrons' plasma energy is 6.62 eV (7.1 across c and 5.4 along c). The plasmon is given for light polarised across c, where the crystal conducts best. With the transitions between bands, the lowest plasmon lies at 13.35 eV, where that polarisation's ε₁ rises through zero and ε₂, with the free electrons' part, is 0.09.", "Up to 8 eV, the mean ε₂ of the transitions between bands has a local peak of 30 at 1.5 eV. For light polarised across c, the ε₂ of the transitions between bands is already over 1 at 0.3 eV, the lowest energy that is looked at, so no onset is given. A clear window, in which it stays under 1 just above the plasmon, is looked for only where the plasmon lies under 5 eV.", "The absorption of a small sphere of it in water has no strong, clear peak between 0.5 and 5 eV, but rises to 68 μm² per μm³ by 5 eV. The sphere's plasmon needs ε₁ near −3.5 and a small ε₂.", "From 1.13 eV to 1.46 eV, ε₁ is negative for one polarisation and positive for another, and that is the widest of several such stretches. But to count as hyperbolic it has to be larger in size than ε₂ in both, and no such range is 0.05 eV wide. Within that stretch it comes nearest at 1.28 eV, where ε is −16 + 25i across c and 11 + 29i along c."]}, "run_times": {"this_property": ["r²SCAN single point with independent-particle optics (6 atoms, 700 k-points, 67 bands, k·p interpolation between the k-points): 42 s on 4 vCPUs (AMD EPYC)."]}}